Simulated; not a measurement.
{"formula": "Y2MoRu5B2", "space_group": "P4/mbm", "property": "orbital make-up of the electronic states", "method": {"name": "r²SCAN, with Löwdin's projections of the states", "program": "our DFT code", "known_error": "In our tests on 61 crystals, our DFT code and VASP agreed within 0.05 eV on a centre and 1 point on a share nine times in ten, but another choice of orbitals often changes a share by 10 to 60% of itself, and typically moves a centre by 0.1 eV, or by 0.3 for an early metal's d and 0.7 for a metal's p."}, "notes": ["Our DFT code projects the states on free atoms' orbitals, made orthogonal by Löwdin's method, and our own script averages over energy, so counts and shares are approximate.", "A shell's centre is the mean energy of the middle 80% of its filled states, over all its element's atoms, and its marks are the means around their 10% and 90% points. Its count includes its share of the bonds, so a formally empty shell has one too.", "Energies are from the Fermi level, and states are counted down to −12 eV, or −17 for Y 4d, Mo 4d and B 2p. A shell may have gaps between its marks, so its centre is a mean and needn't be a level. Weight in a distant band can pull a mark far out, and the centre too.", "Densities of states are of both spins, and are converged to about 5%, except beside narrow peaks and in dips. Those at the Fermi level are averaged over about 0.1 eV, so beside a steep edge they take in its tail.", "The rest of the states lies in shells that aren't named, such as most elements' outer s, or in no orbital, as between the atoms. Most metals' empty p shells aren't projected on, so their neighbours' counts and shares take in part of that weight.", "The d shell of Y is wide enough to take in part of the neighbours' states, so its weight in the filled states and at the Fermi level can be too high."], "structure": {"cell": {"a": 9.583, "c": 3.089}, "sites": [["Y", "4g", 0.1751, 0.6751, 0], ["Mo", "2a", 0, 0, 0], ["Ru", "2c", 0, 0.5, 0.5], ["Ru", "8j", 0.0697, 0.2154, 0.5], ["B", "4g", 0.3799, 0.8799, 0]], "relaxed_in": "r²SCAN", "starting_structure": "a calculated one from the Alexandria database"}, "values": {"filled_shells": {"Y 4d": {"electrons_per_atom": 2.1, "centre_eV": -2.55, "lower_mark_eV": -5.6, "upper_mark_eV": -0.7}, "Mo 4d": {"electrons_per_atom": 5.0, "centre_eV": -2.97, "lower_mark_eV": -4.6, "upper_mark_eV": -1.0}, "Ru 4d": {"electrons_per_atom": 7.3, "centre_eV": -2.41, "lower_mark_eV": -4.7, "upper_mark_eV": -0.6}, "B 2p": {"electrons_per_atom": 2.4, "centre_eV": -3.69, "lower_mark_eV": -5.4, "upper_mark_eV": -1.1}}, "states_at_the_fermi_level_per_eV_per_atom": 0.52, "mean_states_per_eV_per_atom_in_ranges_from_the_fermi_level": {"−1.5 to 0 eV": 1.06, "−0.3 to 0 eV": 0.64, "0 to 0.3 eV": 0.38, "0 to 1.5 eV": 0.48}, "shares_at_the_fermi_level_percent": {"Ru 4d": 55, "Y 4d": 11, "Mo 4d": 10, "B 2p": 9, "the rest": 14}, "states_at_the_fermi_level_per_eV_per_atom_of_its_element": {"Y 4d": 0.28, "Mo 4d": 0.54, "Ru 4d": 0.57, "B 2p": 0.23}}, "ground_state": {"method": "r²SCAN", "program": "our DFT code", "energy_above_hull_meV_per_atom": 0, "magnetic_order": "none"}, "notes_on_the_results": {"notes": ["Within 1.5 eV of the Fermi level the density of states, per eV and atom and averaged over about 0.1 eV, is highest (1.59) at −1.45 eV. It stays above half of that from −1.93 to −0.43 eV, which reaches beyond those 1.5 eV. Within 1.5 eV of the Fermi level it is lowest (0.26) at +0.80 eV."]}, "run_times": {"this_property": ["Our DFT code, r²SCAN single point with density of states (20 atoms, 192 k-points, 1,029-point k-mesh for the density of states): 54 s on 16 vCPUs (Intel Xeon)."]}}